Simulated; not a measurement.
{"formula": "Cd3BeTe4", "space_group": "P-43m", "property": "Bader charges", "method": {"name": "r²SCAN+rVV10, with Bader's analysis of the density", "program": "our DFT code", "known_error": "In our tests on over 100 crystals, our DFT code's and VASP's mean charges of an element differed by 0.01 e in the median, and by about 0.3 e at most, in perchlorates, where our DFT code's match a calculation with all the electrons."}, "notes": ["A Bader charge is not an oxidation state: in a salt it's usually smaller, and in an alloy it also counts how the atoms share the space.", "Our own script averages the atoms' charges, and gives any maximum of the density on a bond between two like atoms of a non-metal or metalloid to those atoms.", "The values leave out spin–orbit coupling.", "The remaining notes are on the crystal's structure and ground state.", "The gap in r²SCAN+rVV10 is typically 20 to 30% too narrow, by our tests.", "With spin–orbit coupling a gap in r²SCAN+rVV10 is usually too narrow, so it needn't be nearer the real one than the gap without."], "structure": {"cell": {"a": 6.294}, "sites": [["Cd", "3c", 0, 0.5, 0.5], ["Be", "1a", 0, 0, 0], ["Te", "4e", 0.2278, 0.2278, 0.2278]], "relaxed_in": "r²SCAN+rVV10", "starting_structure": "a calculated one, made by putting other elements into a structure from the Materials Project or the Crystallography Open Database and relaxing it with the learned potential PET-OMat"}, "values": {"mean_charges_e": {"Cd": 0.59, "Be": 1.55, "Te": -0.83}, "mean_basin_volumes_Å3": {"Cd": 24.3, "Be": 3.3, "Te": 43.3}}, "ground_state": {"method": "r²SCAN+rVV10", "program": "our DFT code", "energy_above_hull_meV_per_atom": 30, "magnetic_order": "none"}, "run_times": {"this_property": ["Our DFT code, r²SCAN+rVV10 single point with Bader charges (8 atoms, 256 k-points): 15 s on 4 vCPUs (AMD EPYC)."]}}